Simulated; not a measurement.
{"formula": "RbCuNpSe3", "space_group": "Cmcm", "property": "refractive index and optical absorption", "method": {"name": "r²SCAN+rVV10 by independent particles, moved to HSE06's gap, without excitons, local fields, phonons or spin–orbit coupling", "program": "dft", "known_error": "We have no test on magnets, and in our tests on 54 other crystals with direct gaps over 1.2 eV, it missed the refractive index measured below the gap by 3% on average."}, "notes": ["Spin–orbit coupling, which is left out, splits a partly filled f shell, and may change the gap and this spectrum markedly.", "The onsets share the error of HSE06's gap. We have no test on such magnets, and in our tests on four magnetic dioxides of actinides HSE06 missed the measured gap by 0.3 eV on average.", "The remaining notes are on the crystal's structure and ground state.", "A partly filled 5f shell has several states in r²SCAN, and a calculation can end in one that is up to 0.1 eV per atom above the lowest, with another gap and another ranking of the magnetic orders.", "The ground state's moments on neptunium are the spins alone, without the orbital moments that spin–orbit coupling brings. The real moments on neptunium, and their order, may be quite different, or they may vanish.", "r²SCAN puts the filled 5f levels of neptunium too high and the empty ones too low, so the real gap may be much wider than r²SCAN's.", "r²SCAN+rVV10 can choose the wrong magnetic order, or give one to a crystal that really has none."], "caution": "Some of these results are doubtful; see the notes after them.", "structure": {"cell": {"a": 4.111, "b": 14.854, "c": 10.657}, "sites": [["Rb", "4c", 0, 0.2569, 0.25], ["Cu", "4c", 0, 0.5347, 0.25], ["Np", "4a", 0, 0, 0], ["Se", "4c", 0, 0.94, 0.25], ["Se", "8f", 0, 0.3756, 0.5605]], "relaxed_in": "r²SCAN+rVV10", "starting_structure": "a calculated one from the Open Quantum Materials Database"}, "values": {"refractive_index_at_long_wavelengths": 2.53, "electronic_permittivity": 6.41, "refractive_index_at_589_nm": 3.1, "refractive_index_at_589_nm_by_polarisation": {"along a": 3.11, "along b": 2.47, "along c": 3.61}, "birefringence_at_long_wavelengths": 0.399, "birefringence_at_589_nm": 1.142, "abbe_number": null, "onset_of_direct_absorption_at_1_per_μm_eV": 2.1, "onset_above_band_gap_eV": 0.21, "onset_of_direct_absorption_at_10_per_μm_eV": 2.24, "direct_absorption_at_589_nm_per_μm": 1.0, "efficiency_of_an_ideal_solar_cell_0.5_μm_thick_by_direct_absorption_percent": 19.3}, "ground_state": {"method": "r²SCAN+rVV10", "program": "dft", "energy_above_hull_meV_per_atom": 0, "magnetic_order": "antiferromagnetic"}, "notes_on_the_results": {"notes": ["Every transition is moved up by 0.96 eV, which makes the least direct gap 1.92 eV, as in HSE06. The band gap in HSE06 is 1.89 eV, and without phonons nothing is absorbed between the two.", "The transition across r²SCAN+rVV10's least direct gap is forbidden or nearly so: its Kane energy 2|p|²/m is under 0.01 eV. The first transition at that point whose mean Kane energy is 1 eV or more lies 1.76 eV higher.", "Some polarisation reaches 1 per μm at 2.01 eV, and at 2.12 eV all of them do, a spread of 0.11 eV. By axis, it is first reached at 2.12 eV along a, 2.01 eV along b and 2.10 eV along c. In between, the strongest absorption falls back to 1.3 per μm, at 2.10 eV.", "Up to 9 eV, the mean ε₂, smoothed by 0.1 eV, has peaks of 4.0 at 2.4 eV and 5.8 at 5.7 eV.", "Light of 589 nm lies above the direct gap, so the index there is the real part of a complex one, which we haven't tested and which can change fast with the wavelength. The mean index rises by 0.0460 from 656 to 486 nm, for an Abbe number of 45.8, which doesn't count, since the crystal absorbs at or near those wavelengths.", "Sunlight (AM1.5G) offers 17.2 mA/cm² above the band gap of 1.89 eV, of which a film 500 nm thick on a mirror, with no reflection at its front, absorbs 13.2. With only the radiative loss of a perfect absorber with that gap, a film's efficiency would be 19.3%. That is as uncertain as the absorption near the edge.", "The shift exceeds the gap that it corrects, so the strength of the absorption near the edge is uncertain. Where that absorption is strong, the index is uncertain too, even at long wavelengths. In a magnet one shift for all transitions is crude, and those within an ion's own shell, which colour many such crystals, are missing. With Np, spin–orbit coupling could lower the edge by anything from almost nothing to about 1.2 eV, and no value from this spectrum is corrected for that. If p, d or f levels of Np form a band edge, spin–orbit coupling mixes them, which can brighten a weak or forbidden transition, though not one that parity forbids, and can shrink the spread between polarisations. r²SCAN+rVV10 misplaces the f levels of Np, so the transitions from or to them are unreliable."]}, "run_times": {"this_property": ["HSE06 single point with band energies, 2 runs (24 atoms, 12 k-points, bands at 6 k-points, spin-polarised): 20 to 40 min each on 32 vCPUs (Intel Xeon).", "PBEsol+U single point, with its SCF unconverged (24 atoms, 4 k-points, spin-polarised): 1.8 min on 4 vCPUs (Intel Xeon).", "PBEsol+U single point (24 atoms, 4 k-points, spin-polarised): 8.8 min on 16 vCPUs (Intel Xeon).", "PBEsol+U single point (24 atoms, 4 k-points, spin-polarised): 45 s on 4 vCPUs (Intel Xeon).", "PBEsol+U search for the lowest filling of the orbitals (24 atoms, 4 k-points, spin-polarised, light settings): 9.6 min on 4 vCPUs (Intel Xeon).", "r²SCAN+rVV10 single point with independent-particle optics, 2 runs (24 atoms, 60 k-points, spin-polarised): 4.8 min (1 k-point for the optics, 85 empty bands) and 79 min (164 empty bands, k·p interpolation between the k-points) on 16 vCPUs (Intel Xeon).", "Together these used 57 vCPU-hours."]}}